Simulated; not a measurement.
{"formula": "K2GePoO6", "space_group": "R3", "property": "electric field gradients and quadrupole couplings", "method": {"name": "r²SCAN", "program": "dft", "known_error": "In our tests on 74 crystals, 83 quadrupole couplings of various elements lay typically 10% from the measured ones, and within 25% four times in five, though small ones can be far off."}, "notes": ["The gradients are for atoms at rest. Vzz is the tensor's principal value of largest size. A coupling is the size of eQVzz/h, for the isotope's tabulated quadrupole moment Q (Stone, IAEA, INDC(NDS)-0833, 2021). A site's number counts its element's sites in the structure's order.", "Spin–orbit coupling is left out, which can move the gradients at and beside Po. In our tests it moved some heavy elements' by next to nothing, and Bi's in Bi₂Se₃ by over half.", "We haven't compared a gradient at Po with measurement, so the known error doesn't cover it.", "The remaining notes are on the crystal's structure and ground state.", "Nearly all the compounds of Po from which the hull is built are copies of like elements' compounds, so a missing competing phase is likelier than usual."], "caution": "The crystal's structure or ground state is in some doubt; see the notes after the results.", "values": {"sites": {"K1": {"Vzz_1e21_V_per_m2": -2.14, "asymmetry": 0.0, "Vzz_axis": "along c", "isotope": "39K", "quadrupole_coupling_size_MHz": 3.12, "highest_NQR_line_MHz": 1.56}, "K2": {"Vzz_1e21_V_per_m2": -2.8, "asymmetry": 0.0, "Vzz_axis": "along c", "isotope": "39K", "quadrupole_coupling_size_MHz": 4.08, "highest_NQR_line_MHz": 2.04}, "Ge": {"Vzz_1e21_V_per_m2": -0.049, "asymmetry": 0.0, "isotope": "73Ge", "quadrupole_coupling_size_MHz": 0.23, "highest_NQR_line_MHz": 0.038}, "Po": {"Vzz_1e21_V_per_m2": 5.71, "asymmetry": 0.0}, "O1": {"Vzz_1e21_V_per_m2": 10.9, "asymmetry": 0.78, "isotope": "17O", "quadrupole_coupling_size_MHz": 6.73, "highest_NQR_line_MHz": 1.84}, "O2": {"Vzz_1e21_V_per_m2": 11.6, "asymmetry": 0.66, "isotope": "17O", "quadrupole_coupling_size_MHz": 7.18, "highest_NQR_line_MHz": 2.01}}}, "structure": {"cell": {"a": 5.344, "c": 18.341}, "sites": [["K", "3a", 0, 0, 0], ["K", "3a", 0, 0, 0.2837], ["Ge", "3a", 0, 0, 0.4783], ["Po", "3a", 0, 0, 0.806], ["O", "9b", 0.0139, 0.4074, 0.2041], ["O", "9b", 0.0238, 0.6171, 0.0803]], "relaxed_in": "r²SCAN", "starting_structure": "a guess, made by putting other elements into another crystal's structure, with its cell estimated from like compounds, by learned potentials and a fit to DFT's volumes"}, "ground_state": {"method": "r²SCAN", "program": "dft", "energy_above_hull_meV_per_atom": 42, "magnetic_order": "none"}, "notes_on_the_results": {"notes": ["The remaining notes are on the crystal's structure and ground state.", "Spin–orbit coupling narrows the gap in r²SCAN little, if at all. In our tests on such compounds of Pb, Bi or Po, that gap was typically 20 to 30% narrower than HSE06's, which may itself be too wide."]}, "run_times": {"this_property": ["r²SCAN single point with electric field gradients (10 atoms, 245 k-points): 25 s on 4 vCPUs (Intel Xeon)."]}}